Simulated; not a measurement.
{"formula": "Ca2SiO4", "space_group": "Pnma", "property": "band gap", "method": {"name": "HSE06, without phonons or spin–orbit coupling, but for the values that name the coupling", "program": "dft"}, "notes": ["The remaining notes are on the crystal's structure and ground state.", "A crystal with this formula and space group has been made, but this one began from another, predicted structure, and needn't have the same arrangement of atoms."], "caution": "The crystal's structure or ground state is in some doubt; see the notes after the results.", "values": {"band_gap_eV": 6.19, "gap_type": "direct", "valence_top_at": "Γ", "conduction_bottom_at": "Γ", "least_direct_gap_eV": 6.19, "band_gap_with_spin_orbit_eV": 6.19}, "structure": {"cell": {"a": 9.698, "b": 7.015, "c": 5.345}, "sites": [["Ca", "4a", 0, 0, 0], ["Ca", "4c", 0.151, 0.25, 0.4904], ["Si", "4c", 0.3211, 0.25, 0.9917], ["O", "4c", 0.1527, 0.25, 0.9492], ["O", "4c", 0.3653, 0.25, 0.2892], ["O", "8d", 0.1181, 0.5609, 0.356]], "relaxed_in": "r²SCAN", "starting_structure": "a calculated one from the Materials Project"}, "ground_state": {"method": "r²SCAN", "program": "dft", "energy_above_hull_meV_per_atom": 40, "band_gap_eV": 5.21, "magnetic_order": "none"}, "notes_on_the_results": {"notes": ["Spin–orbit coupling doesn't change the gap in r²SCAN on this structure, and so is taken not to change HSE06's.", "The remaining notes are on the crystal's structure and ground state.", "The crystal lies 40 meV per atom above another structure of this formula, a measured one (COD 9014595) in space group Pnma too but with its atoms arranged differently."], "on_the_method": {"known_error": "In our tests on 19 crystals other than halides to which it gave over 6 eV, HSE06 missed the measured gap, mostly an edge of absorption, by 0.65 eV on average, and was usually too narrow."}}, "run_times": {"this_property": ["HSE06 single point with band energies (28 atoms, 18 k-points, bands at 6 k-points): 35 s on 16 vCPUs (AMD EPYC).", "r²SCAN+SOC single point with band energies (28 atoms, 36 k-points, with a search for the band edges over many further k-points): 24 s on 16 vCPUs (AMD EPYC).", "Together these used 16 vCPU-minutes.", "Of these, the runs added for a study of the band edges with spin–orbit coupling (methods run: r²SCAN+SOC) used 6.4 vCPU-minutes.", "A calculation may also rest on runs that weren't added for it."]}}